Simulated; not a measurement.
{"formula": "TiVO4", "space_group": "P2_1/c", "property": "dielectric response", "method": {"name": "r²SCAN+U (U = 1.4 eV on Ti and 1 eV on V) finite displacements for the vibrations and the Born charges, by forces and Berry phases, and HSE06 perturbation theory for the electronic permittivity, at 0 K, in its magnetic order", "program": "dft", "known_error": "In our tests of this method on magnetic insulators in which HSE06 gave a value, most of them with a U, the electronic permittivity was typically 5% from the measured one (12 crystals, whose mean errors reached 10%), and the static one typically 7% (15, many measured at room temperature, whose mean errors reached 21%)."}, "notes": ["Perturbation theory here doesn't take r²SCAN with spin, so the electronic permittivity is HSE06's, on the same structure.", "The indices and the reflectance, at normal incidence, hold well below the gap and above the vibrations, and the polarisability is by Clausius and Mossotti's relation. A single permittivity is a mean over directions, and the single index and the reflectance follow from the mean electronic permittivity. The principal indices are listed lowest first, and the birefringence is their spread.", "Tensors have x along a and y in the plane of a and b, and a Born tensor is that of the atom at its site's listed position, with a row for each direction of the field. An element's sites are numbered in the structure's order.", "The listed frequencies are harmonic, at Γ and transverse, with each degenerate set given once, and a negative one is imaginary. Stability away from Γ wasn't calculated.", "The remaining notes are on the crystal's structure and ground state.", "r²SCAN+U can choose the wrong magnetic order, or give one to a crystal that really has none.", "A U can give moments to a compound with one d electron that really has none, as it does the metal SrVO₃, and VO₂, whose ions really pair."], "caution": "Some of these results are doubtful; see the notes after them.", "structure": {"cell": {"a": 5.413, "b": 4.524, "c": 5.413, "beta": 113.52}, "sites": [["Ti", "2a", 0, 0, 0], ["V", "2d", 0.5, 0, 0.5], ["O", "4e", 0.1523, 0.1946, 0.3472], ["O", "4e", 0.3525, 0.705, 0.6488]], "relaxed_in": "r²SCAN+U (U = 1.4 eV on Ti and 1 eV on V)", "starting_structure": "a calculated one from the Alexandria database"}, "values": {"static_permittivity": null, "electronic_permittivity": 6.87, "ionic_permittivity": null, "refractive_index": 2.62, "principal_refractive_indices": [2.604, 2.605, 2.656], "birefringence": 0.052, "reflectance_below_the_gap": 0.201, "electronic_polarisability_Å3_per_formula_unit": 9.6, "static_permittivity_tensor": null, "electronic_permittivity_tensor": [[6.83, 0, 0.1], [0, 6.78, 0], [0.1, 0, 7.01]], "born_charges_e": [{"site": "Ti", "mean": 6.86, "tensor": [[6.96, 0.82, 0.69], [0.38, 6.58, -0.79], [0.25, -0.13, 7.04]]}, {"site": "V", "mean": 6.6, "tensor": [[6.55, 1.31, -0.39], [1.74, 6.81, -0.65], [-0.26, -1.29, 6.44]]}, {"site": "O1", "mean": -3.29, "tensor": [[-3.32, 1.46, -0.21], [1.32, -3.13, -1.0], [-0.31, -0.81, -3.41]]}, {"site": "O2", "mean": -3.45, "tensor": [[-3.44, -1.72, 0.05], [-1.94, -3.56, 0.95], [0.32, 1.32, -3.33]]}], "infrared_active_frequencies_cm-1": [-162, -139, 116, 129, 149, 172, 182, 194, 239, 249, 382, 385, 405, 415, 452, 465, 465, 520, 522, 534, 540], "permittivity_that_each_adds": null, "other_optical_frequencies_cm-1": [150, 310, 314, 441, 455, 457, 474, 482, 565, 670, 671, 812], "highest_polar_longitudinal_frequency_cm-1": 863}, "ground_state": {"method": "r²SCAN+U", "program": "dft", "energy_above_hull_meV_per_atom": 20, "magnetic_order": "antiferromagnetic"}, "notes_on_the_results": {"notes": ["The static permittivity is too unsure to count as a result. A vibration at Γ is imaginary, at 162i cm⁻¹, so in r²SCAN+U the crystal would distort, unless zero-point motion or heat holds it. The ions' response holds only at a minimum. Moving the atoms along the vibration at 162i cm⁻¹ would lower the space group to P2_1. From the electrons and the real vibrations alone, the static permittivity would be 65.0 along b, and from 73.9 to 126 in the plane of a and c, with a mean of 88.2. That leaves out a polar vibration that came out imaginary or at zero, so a real crystal's value may be far higher for a field along that vibration's dipole.", "The lowest optical vibration's kinetic energy is 46% V, 30% O and 25% Ti, and the highest one's 100% O.", "By site, the lowest vibration's kinetic energy is 46% V, 25% Ti, 17% O2 and 13% O1.", "Where the gap without exact exchange is narrow or closed, as it is here, HSE06's electronic permittivity can be far off.", "The structure's symmetry forbids piezoelectricity.", "For comparison, the crystal was relaxed again and calculated wholly in PBEsol, with a U of 2.4 eV on V. Its volume there is 0.8% smaller. Its gap on the k-mesh is then 0.76 eV. That gives a mean electronic permittivity of 9.28 and no firm static one, with the lowest vibration at 158i cm⁻¹. That relaxation, and any run in PBEsol with phonons or Berry phases, count in this record's times, but not in its values.", "The remaining notes are on the crystal's structure and ground state.", "Another structure of this formula, one from Alexandria in space group C2/m, lies 15 meV per atom below the crystal."]}, "run_times": {"this_property": ["r²SCAN+U finite-difference Γ-point phonons with their ground state (24 atoms, 100 k-points, spin-polarised): 14 min on 16 vCPUs (AMD EPYC).", "r²SCAN+U single point with Berry-phase polarisation, 19 runs (24 atoms, 224 k-points, spin-polarised): 25 s to 3.0 min each on 16 vCPUs, summing to 28 min.", "HSE06 single point (24 atoms, 36 k-points, spin-polarised): 8.7 min on 16 vCPUs (Intel Xeon).", "HSE06 DFPT permittivity and Born charges with their ground state (24 atoms, 36 k-points, further k-points of its own for the field's response, spin-polarised): 13 min on 32 vCPUs (Intel Xeon).", "PBEsol+U single point, 4 runs (24 atoms, spin-polarised): from 16 s (24 k-points, light settings) to 36 s (50 k-points) on 4 vCPUs (Intel Xeon), summing to 94 s.", "PBEsol+U single point, 2 runs (24 atoms, spin-polarised): 17 s (160 k-points) and 35 s (192 k-points) on 16 vCPUs (Intel Xeon).", "PBEsol+U search for the lowest filling of the orbitals, 2 runs (24 atoms, 12 k-points, spin-polarised, light settings): 9 to 77 s each on 4 vCPUs (Intel Xeon).", "PBEsol+U relaxation (24 atoms, 105 k-points, spin-polarised, 6 steps): 21 s on 16 vCPUs (AMD EPYC).", "PBEsol+U single point with band energies, 3 runs (24 atoms, 160 k-points, spin-polarised): from 25 s (bands at 10 k-points) to 78 s (bands at 180 k-points) on 16 vCPUs (Intel Xeon), summing to 2.5 min.", "PBEsol+U DFPT Γ-point phonons, permittivity and Born charges with their ground state (24 atoms, 100 k-points, further k-points of its own for the field's response, spin-polarised): 5.3 min on 16 vCPUs (Intel Xeon).", "Together these used 23 vCPU-hours."]}}